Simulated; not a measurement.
{"formula": "CrPd6Cu2", "space_group": "C2/m", "property": "orbital make-up of the electronic states", "method": {"name": "r²SCAN, with Löwdin's projections of the states", "program": "our DFT code", "known_error": "In our tests on 61 crystals, our DFT code and VASP agreed within 0.05 eV on a centre and 1 point on a share nine times in ten, but another choice of orbitals often changes a share by 10 to 60% of itself, and typically moves a centre by 0.1 eV, or by 0.3 for an early metal's d and 0.7 for a metal's p."}, "notes": ["Our DFT code projects the states on free atoms' orbitals, made orthogonal by Löwdin's method, and our own script averages over energy, so counts and shares are approximate.", "A shell's centre is the mean energy of the middle 80% of its filled states, over all its element's atoms, and its marks are the means around their 10% and 90% points. Its count includes its share of the bonds, so a formally empty shell has one too.", "Energies are from the Fermi level, and states are counted down to −12 eV, or −17 for Cr 3d. A shell may have gaps between its marks, so its centre is a mean and needn't be a level. Weight in a distant band can pull a mark far out, and the centre too.", "Densities of states are of both spins, and are converged to about 5%, except beside narrow peaks and in dips. Those at the Fermi level are averaged over about 0.1 eV, so beside a steep edge they take in its tail.", "The rest of the states lies in shells that aren't named, such as most elements' outer s, or in no orbital, as between the atoms. Most metals' empty p shells aren't projected on, so their neighbours' counts and shares take in part of that weight.", "The remaining notes are on the crystal's structure and ground state.", "r²SCAN puts the magnetic metals Cr, Fe and Co too low in energy beside many of their compounds, so one that has been made can seem unstable, most of all where that element is among its competing phases.", "A non-collinear magnetic order, of which none was calculated, may be lower.", "r²SCAN can give a metal moments that are too large, or that the real one lacks, and can choose the wrong order."], "structure": {"cell": {"a": 8.454, "b": 3.901, "c": 8.043, "beta": 106.46}, "sites": [["Cr", "2a", 0, 0, 0], ["Pd", "4i", 0.0014, 0, 0.3222], ["Pd", "4i", 0.333, 0, 0.444], ["Pd", "4i", 0.3357, 0, 0.1061], ["Cu", "4i", 0.328, 0, 0.774]], "relaxed_in": "r²SCAN", "starting_structure": "a calculated one from the Alexandria database"}, "values": {"filled_shells": {"Cr 3d": {"electrons_per_atom": 4.8, "centre_eV": -1.92, "lower_mark_eV": -4.4, "upper_mark_eV": -0.3}, "Pd 4d": {"electrons_per_atom": 9.3, "centre_eV": -2.73, "lower_mark_eV": -4.7, "upper_mark_eV": -0.7}, "Cu 3d": {"electrons_per_atom": 9.8, "centre_eV": -2.15, "lower_mark_eV": -3.8, "upper_mark_eV": -0.9}}, "states_at_the_fermi_level_per_eV_per_atom": 0.89, "mean_states_per_eV_per_atom_in_ranges_from_the_fermi_level": {"−1.5 to 0 eV": 1.65, "−0.3 to 0 eV": 1.13, "0 to 0.3 eV": 0.63, "0 to 1.5 eV": 0.4}, "shares_at_the_fermi_level_percent": {"Pd 4d": 69, "Cr 3d": 15, "Cu 3d": 6, "the rest": 10}, "states_at_the_fermi_level_per_eV_per_atom_of_its_element": {"Cr 3d": 1.23, "Pd 4d": 0.93, "Cu 3d": 0.23}}, "ground_state": {"method": "r²SCAN", "program": "our DFT code", "energy_above_hull_meV_per_atom": 24, "magnetic_order": "antiferromagnetic"}, "notes_on_the_results": {"notes": ["Within 1.5 eV of the Fermi level the density of states, per eV and atom and averaged over about 0.1 eV, is highest (2.11) at the lower end of that range. Within 1.5 eV of the Fermi level it is lowest (0.29) at +0.80 eV."]}, "run_times": {"this_property": ["Our DFT code, r²SCAN single point with density of states (18 atoms, 240 k-points, 1,350-point k-mesh for the density of states, spin-polarised): 4.2 min on 16 vCPUs (AMD EPYC)."]}}